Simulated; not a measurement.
{"material": "amorphous Al₆₂Ba₃₈ oxynitride with 35% N", "family": "amorphous high-κ oxides", "design": {"base": "Al", "second": "Ba", "second_percent": 38, "third": null, "third_percent": 0, "fourth": null, "fourth_percent": 0, "nitrogen": 35}, "nominal_atomic_percent": {"Al": 29.32, "Ba": 17.97, "N": 18.45, "O": 34.27}, "method": "One cell of this glass, which learned potentials quenched from the melt and DFT then relaxed. One cell's values scatter about the glass's. Springs kept the hot anions from pairing. So fast a quench leaves more disorder than a real glass has, and the composition may really crystallise or unmix. VASP then calculated the cells in r²SCAN+rVV10 at one k-point, without spin. A cell counts as relaxed if no force is over 0.15 eV/Å. A learned potential proposes how the ions follow a strain or a field, and directions in which it slides are pinned. That can leave one cell's modulus a fifth too high. The moduli are Voigt's averages, an upper bound. Neighbours are counted within 1.32 times the cation's usual distance to its three nearest anions, and their means are over the cations. The mean bond length averages each kind of bond's median. The formation energy is from the elements' crystals and molecules, whose runs had their own cutoff and k-meshes, with no correction. The electrons' responses are plain r²SCAN's. The spectrum is of independent electrons on a finer mesh, with the empty bands raised by HSE06's shift. Tauc's line is fitted where α is 30,000 to 200,000 per cm, and no gap is given where it ends well below the cells' lowest transitions. The index is at 633 nm, from ε∞ in a finite field, with that spectrum's dispersion.", "check_against_measurements": {"summary": "Against measurements on dense films and bulk glasses of oxides and oxynitrides, this method's mean error, and its root-mean-square error in a change, were: density 1% low and 5% (45 cases); Young's modulus 18% low and 21% (29 cases); index 1% high and 3% (34 cases); dielectric constant κ 3% low and 37% (76 cases); Tauc gap 13% low and 23% (31 cases, and 1 with no value). Over amorphous materials of all sorts, they were 1% high and 2% for 50 bond lengths, and 1% high and 13% for 53 coordination numbers. No formation energy or thermal conductivity was compared.", "properties": {"density": {"bar": "met", "least_change_taken_as_resolved": "12%"}, "Young's modulus": {"bar": "missed, with an error in a change of 21% (23% among films), against a bar of 11% and 64% for predicting no change", "least_change_taken_as_resolved": "26%"}, "refractive index": {"bar": "missed, with an error in a change of 4.1% among films, against a bar of 3.5% and 19% for predicting no change", "least_change_taken_as_resolved": "7%"}, "dielectric constant κ": {"bar": "missed, with an error in a change of 37% (45% among films), against a bar of 15% and 90% for predicting no change", "least_change_taken_as_resolved": "57%"}, "Tauc gap": {"bar": "missed, with an error in a change of 23%, against a bar of 9% and 39% for predicting no change", "least_change_taken_as_resolved": "26%"}, "mean bond length": {"bar": "missed, with an error in a change of 2.7% among films, against a bar of 2% and 22% for predicting no change", "least_change_taken_as_resolved": "4%"}, "mean coordination number": {"bar": "missed, with an error in a change of 13% (15% among films), against a bar of 10% and 69% for predicting no change", "least_change_taken_as_resolved": "17%"}}}, "atoms_in_the_cell": {"Al": 28, "Ba": 18, "N": 18, "O": 33}, "density_g_per_cm3": 4.397, "youngs_modulus_gpa": 100.014, "mean_coordination": 5.043, "mean_bond_length_angstrom": 2.34, "formation_energy_ev_per_atom": -2.472, "static_dielectric_constant": 12.176, "refractive_index": 1.927, "tauc_gap_ev": 3.657, "bulk_modulus_gpa": 77.927, "shear_modulus_gpa": 38.883, "electronic_dielectric_constant": 3.578, "hse06_gap_between_levels_at_gamma_ev": 3.086, "failures": [], "structure_from_the_learned_potential": {"cubic_cell_side_angstrom": 11.494, "positions_angstrom": {"Al": [[7.401, 9.892, 11.01], [2.396, 2.401, 5.402], [2.502, 2.029, 0.129], [9.01, 4.233, 8.769], [5.251, 8.29, 6.734], [7.917, 3.728, 0.464], [10.617, 10.534, 10.719], [1.55, 10.373, 10.362], [3.794, 2.24, 3.356], [8.448, 9.957, 6.551], [5.45, 2.881, 5.837], [10.669, 1.51, 0.907], [5.62, 7.693, 10.155], [8.148, 1.608, 6.763], [3.041, 8.392, 3.914], [2.967, 5.141, 10.901], [9.936, 6.681, 7.657], [3.145, 4.988, 2.692], [10.243, 8.872, 9.007], [0.922, 6.672, 8.36], [5.549, 10.133, 8.399], [7.488, 7.856, 7.856], [3.247, 7.722, 9.39], [7.132, 5.47, 6.163], [6.249, 4.28, 3.212], [11.379, 5.555, 10.284], [8.427, 5.79, 3.235], [4.742, 3.15, 0.762]], "Ba": [[1.608, 7.664, 0.901], [4.629, 10.771, 0.615], [0.032, 4.171, 2.175], [1.687, 11.276, 2.56], [7.977, 1.232, 10.104], [9.242, 9.91, 2.243], [3.367, 5.653, 5.924], [5.731, 7.415, 2.501], [5.23, 11.164, 5.117], [2.154, 9.911, 6.776], [7.994, 1.646, 2.866], [0.18, 1.889, 8.957], [10.819, 0.422, 5.14], [8.749, 6.874, 0.018], [5.81, 4.775, 9.216], [4.188, 1.701, 8.643], [10.623, 7.822, 4.733], [10.543, 3.988, 5.821]], "N": [[3.732, 1.769, 1.538], [8.638, 5.431, 7.368], [3.002, 0.925, 4.482], [1.638, 5.743, 9.78], [10.593, 0.755, 2.568], [4.242, 6.515, 10.529], [9.256, 8.424, 7.417], [5.571, 2.698, 3.996], [4.113, 8.506, 5.385], [2.594, 3.73, 3.931], [6.962, 5.552, 4.369], [6.715, 9.491, 7.086], [3.588, 3.382, 10.776], [9.125, 9.498, 10.488], [4.794, 8.467, 8.645], [0.131, 10.208, 9.14], [10.771, 7.08, 9.271], [7.677, 4.639, 1.981]], "O": [[8.498, 7.473, 2.617], [8.817, 2.628, 8.074], [6.366, 1.618, 6.734], [6.389, 2.798, 0.205], [10.3, 0.719, 10.862], [7.15, 7.157, 9.44], [0.783, 2.237, 0.487], [7.375, 10.994, 0.907], [0.023, 6.305, 6.822], [5.922, 4.321, 6.706], [9.292, 2.661, 0.761], [4.281, 11.049, 7.599], [10.673, 4.229, 9.336], [11.013, 5.864, 0.447], [2.682, 9.058, 10.454], [0.465, 10.115, 0.336], [3.745, 2.923, 6.49], [8.1, 4.378, 10.298], [2.418, 0.484, 10.543], [3.113, 6.629, 3.405], [6.299, 8.578, 0.043], [2.329, 5.184, 1.136], [3.667, 9.218, 2.453], [8.829, 0.045, 7.224], [4.811, 4.561, 2.05], [2.287, 7.607, 7.872], [6.282, 10.789, 9.856], [10.046, 5.488, 3.882], [6.339, 6.901, 6.84], [0.943, 2.239, 6.395], [8.896, 2.06, 5.252], [1.377, 8.993, 4.184], [9.021, 9.984, 4.875]]}}, "structure_relaxed_by_dft": {"cubic_cell_side_angstrom": 11.481, "positions_angstrom": {"Al": [[7.385, 9.884, 11.009], [2.397, 2.398, 5.407], [2.494, 2.025, 0.131], [9.002, 4.245, 8.76], [5.219, 8.286, 6.754], [7.9, 3.719, 0.469], [10.587, 10.529, 10.695], [1.527, 10.344, 10.357], [3.798, 2.235, 3.363], [8.416, 9.948, 6.537], [5.462, 2.85, 5.835], [10.65, 1.519, 0.909], [5.61, 7.684, 10.128], [8.149, 1.602, 6.764], [3.066, 8.382, 3.899], [2.958, 5.141, 10.897], [9.927, 6.689, 7.631], [3.149, 4.976, 2.691], [10.211, 8.87, 8.988], [0.923, 6.674, 8.327], [5.539, 10.127, 8.384], [7.472, 7.828, 7.831], [3.227, 7.696, 9.402], [7.116, 5.461, 6.162], [6.244, 4.27, 3.209], [11.379, 5.592, 10.273], [8.412, 5.785, 3.23], [4.73, 3.134, 0.77]], "Ba": [[1.596, 7.676, 0.997], [4.592, 10.743, 0.577], [0.026, 4.182, 2.167], [1.68, 11.287, 2.538], [7.963, 1.239, 10.084], [9.302, 9.903, 2.21], [3.476, 5.64, 5.922], [5.743, 7.393, 2.424], [5.226, 11.111, 5.054], [2.153, 9.906, 6.767], [7.976, 1.608, 2.883], [0.208, 1.929, 8.982], [10.811, 0.401, 5.147], [8.719, 6.851, 0.017], [5.798, 4.737, 9.221], [4.191, 1.698, 8.635], [10.595, 7.808, 4.682], [10.538, 3.98, 5.837]], "N": [[3.713, 1.758, 1.547], [8.622, 5.443, 7.357], [3.007, 0.92, 4.492], [1.65, 5.755, 9.755], [10.59, 0.759, 2.573], [4.252, 6.493, 10.517], [9.236, 8.424, 7.392], [5.577, 2.684, 3.992], [4.087, 8.525, 5.399], [2.601, 3.721, 3.937], [6.948, 5.552, 4.363], [6.696, 9.466, 7.073], [3.567, 3.375, 10.774], [9.102, 9.49, 10.473], [4.769, 8.472, 8.649], [0.115, 10.196, 9.131], [10.764, 7.088, 9.241], [7.643, 4.668, 1.96]], "O": [[8.524, 7.463, 2.609], [8.821, 2.636, 8.064], [6.371, 1.59, 6.738], [6.374, 2.788, 0.199], [10.275, 0.725, 10.859], [7.136, 7.139, 9.419], [0.774, 2.243, 0.483], [7.361, 10.958, 0.948], [0.018, 6.325, 6.786], [5.934, 4.289, 6.707], [9.279, 2.668, 0.777], [4.272, 11.043, 7.581], [10.664, 4.262, 9.323], [11.015, 5.915, 0.455], [2.649, 9.022, 10.481], [0.43, 10.099, 0.348], [3.755, 2.919, 6.486], [8.09, 4.365, 10.289], [2.397, 0.47, 10.55], [3.163, 6.624, 3.389], [6.287, 8.567, 0.032], [2.326, 5.196, 1.142], [3.738, 9.231, 2.47], [8.822, 0.039, 7.223], [4.803, 4.529, 2.05], [2.3, 7.599, 7.859], [6.276, 10.784, 9.847], [10.026, 5.461, 3.88], [6.284, 6.873, 6.845], [0.947, 2.221, 6.412], [8.895, 2.064, 5.254], [1.368, 8.942, 4.062], [8.974, 9.991, 4.849]]}}, "run_times": ["melt and quench on the learned potential PET-MAD-S 1.6 (with VASP's single points, to correct its pressure), 6 runs (97 to 104 atoms): 5,938 to 6,591 s each on 4 vCPUs (AMD EPYC).", "r²SCAN+rVV10 relaxation in VASP, 6 runs (97 to 104 atoms): 393 to 1,399 s each on 16 vCPUs (AMD EPYC).", "r²SCAN response to a field in VASP, 4 runs (97 to 104 atoms): 1,141 to 2,497 s each on 16 vCPUs (AMD EPYC).", "r²SCAN+rVV10 force constants in VASP, 4 runs (97 to 104 atoms): 514 to 788 s each on 16 vCPUs (AMD EPYC, Intel Xeon).", "r²SCAN+rVV10 elastic constants in VASP, 6 runs (97 to 104 atoms): 823 to 1,585 s each on 16 vCPUs (AMD EPYC).", "HSE06 levels in VASP, 4 runs (97 to 104 atoms): 179 to 291 s each on 16 vCPUs (AMD EPYC).", "r²SCAN optical spectrum in VASP, 4 runs (97 to 104 atoms): 665 to 1,228 s each on 16 vCPUs (AMD EPYC, Intel Xeon)."]}